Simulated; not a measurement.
{"series": "Selective deposition: a molecule's loss from a layer of pyrrole on bare Cu(111), by each co-reactant", "what_changes": "the co-reactant", "about": "These values are gathered from the members' own records, and the series may have further members that aren't given here. A pair of members is compared in the methods that have both. The methods disagree on it if two put it in opposite orders, each by more than any stated margin, and it's otherwise too close to tell if one is within that margin. Signs are counted likewise. A percentage is null where the mean size is within the margin. Agreement between methods doesn't show that they're right.", "quantities": [{"quantity": "the energy of the fastest reaction's top, from the reactants, in eV", "methods_and_checks": ["Each member is the first loss from one small, full layer, of a molecule from its better-held half (or of the nearest pairs, for a disulfide). A molecule's going back as it came is left out of the losses by heat. Which sorts were searched depends on what lies near those molecules, such as a proton of the face's, so a difference between members may be their packings' doing. A lower path, or another reaction altogether, may exist. Plane-wave PAW DFT on slabs in the DFT code. Learned potentials proposed the structures, r²SCAN+rVV10 converged them, and any other method is a single point on those. Energies have no zero-point terms. The fastest of the searched reactions is taken for each member, by transition-state theory at 250 °C and 10 Pa, so its sort can change along the series. No rate can exceed the gas's collisions with a site. A star marks what is bound to the surface, and an amorphous face is one small patch, whose sites may not be typical. A product can fall back until its by-product leaves, or until a further step uses it up, which is assumed to take a second. An H atom that splits off an arriving molecule on a metal is assumed not to return. This method's transition states missed our check against measurements: r²SCAN+rVV10 put 18 of 19, mostly of small molecules on silicon and metals, lower against the gas than experiments do, and was off by 0.38 eV on average (76% of their mean size, or 3.7 decades in a rate at 250 °C), and rev-vdW-DF2 by 0.30 eV (59%). A second check judged r²SCAN+rVV10's mean errors by pass marks that we fixed beforehand. Its measurements are mostly of small molecules, and its desorptions mostly of weakly bound ones, near 200 K. The 55 free-energy barriers to desorption from metals were 22% off, mostly too high, which passes, but is no better than guessing one value for all (rev-vdW-DF2 was 30% off, mostly too low, and misses). Without Au and Ag r²SCAN+rVV10's error is 32%, which would miss. The 31 on bare oxides and graphite were 18% off, which passes (rev-vdW-DF2 was 29% off, and misses). The 20 prefactors of desorption were 1.5 decades off, mostly too high, which only just passes, but is no better than guessing one value for all. The 16 free-energy barriers to a first reaction on metals were 26% off, mostly too low, which misses (rev-vdW-DF2 was 26% off, mostly too low, and misses). The 14 free-energy barriers to a layer's decomposition on metals were 51% off, mostly too high, which misses, and is no better than guessing one value for all (rev-vdW-DF2 was 50% off, and misses). The worst was four times too high, in a perfect layer that left its fragments no free site, and 3 more layers gave no value. The 10 chances that a precursor reacts at a collision were 4.2 decades off, too high in 8, which misses, and is no better than guessing one value for all (rev-vdW-DF2 was 4.0 decades off, too high in 8, and misses). About half of those references are our estimates from the dose that saturates a face, whereas the calculation is for its best site. The 12 chances that H₂ or CH₄ reacts at a collision with a metal were 1.6 decades off, too high in 12, which passes (rev-vdW-DF2 was 1.0 decades off, too high in 10, and passes). The 43 full layers' densities were 27% off, which misses. On metals the outcome was right for 42 of 43 molecules that react on heating, and 18 of 27 that leave whole, which misses. Another 5 of its slowest cases hadn't ended. No rate was checked for a precursor of Mo, Ru or Hf, on a native oxide, or for any precursor on a layer. These are calculated steps on ideal slabs, and no forecast of whether or where a film grows, even where the methods agree. A rule that we built on such steps called 22 of 50 published cases of selective deposition rightly (44%), where always saying “no selectivity” gets 25."], "members": [{"member": "H₂ [hydrogen]", "note": "C₄H₄N* + H₂ → pyrrole + H*. Its cell is the wider one. The layer is crowded, in that its weakest molecule gains 0.3 eV less than a lone one in r²SCAN+rVV10. Any one molecule's loss can relieve that, so a fast loss may only thin the layer.", "r²SCAN+rVV10": 0.73, "rev-vdW-DF2": 0.81, "optB88-vdW": 0.86}]}, {"quantity": "the fastest reaction's barrier from the bound molecule, in eV", "methods_and_checks": ["Each member is the first loss from one small, full layer, of a molecule from its better-held half (or of the nearest pairs, for a disulfide). A molecule's going back as it came is left out of the losses by heat. Which sorts were searched depends on what lies near those molecules, such as a proton of the face's, so a difference between members may be their packings' doing. A lower path, or another reaction altogether, may exist. Plane-wave PAW DFT on slabs in the DFT code. Learned potentials proposed the structures, r²SCAN+rVV10 converged them, and any other method is a single point on those. Energies have no zero-point terms. The fastest of the searched reactions is taken for each member, by transition-state theory at 250 °C and 10 Pa, so its sort can change along the series. No rate can exceed the gas's collisions with a site. A star marks what is bound to the surface, and an amorphous face is one small patch, whose sites may not be typical. A product can fall back until its by-product leaves, or until a further step uses it up, which is assumed to take a second. An H atom that splits off an arriving molecule on a metal is assumed not to return. This method's transition states missed our check against measurements: r²SCAN+rVV10 put 18 of 19, mostly of small molecules on silicon and metals, lower against the gas than experiments do, and was off by 0.38 eV on average (76% of their mean size, or 3.7 decades in a rate at 250 °C), and rev-vdW-DF2 by 0.30 eV (59%). A second check judged r²SCAN+rVV10's mean errors by pass marks that we fixed beforehand. Its measurements are mostly of small molecules, and its desorptions mostly of weakly bound ones, near 200 K. The 55 free-energy barriers to desorption from metals were 22% off, mostly too high, which passes, but is no better than guessing one value for all (rev-vdW-DF2 was 30% off, mostly too low, and misses). Without Au and Ag r²SCAN+rVV10's error is 32%, which would miss. The 31 on bare oxides and graphite were 18% off, which passes (rev-vdW-DF2 was 29% off, and misses). The 20 prefactors of desorption were 1.5 decades off, mostly too high, which only just passes, but is no better than guessing one value for all. The 16 free-energy barriers to a first reaction on metals were 26% off, mostly too low, which misses (rev-vdW-DF2 was 26% off, mostly too low, and misses). The 14 free-energy barriers to a layer's decomposition on metals were 51% off, mostly too high, which misses, and is no better than guessing one value for all (rev-vdW-DF2 was 50% off, and misses). The worst was four times too high, in a perfect layer that left its fragments no free site, and 3 more layers gave no value. The 10 chances that a precursor reacts at a collision were 4.2 decades off, too high in 8, which misses, and is no better than guessing one value for all (rev-vdW-DF2 was 4.0 decades off, too high in 8, and misses). About half of those references are our estimates from the dose that saturates a face, whereas the calculation is for its best site. The 12 chances that H₂ or CH₄ reacts at a collision with a metal were 1.6 decades off, too high in 12, which passes (rev-vdW-DF2 was 1.0 decades off, too high in 10, and passes). The 43 full layers' densities were 27% off, which misses. On metals the outcome was right for 42 of 43 molecules that react on heating, and 18 of 27 that leave whole, which misses. Another 5 of its slowest cases hadn't ended. No rate was checked for a precursor of Mo, Ru or Hf, on a native oxide, or for any precursor on a layer. These are calculated steps on ideal slabs, and no forecast of whether or where a film grows, even where the methods agree. A rule that we built on such steps called 22 of 50 published cases of selective deposition rightly (44%), where always saying “no selectivity” gets 25."], "members": [{"member": "H₂ [hydrogen]", "note": "C₄H₄N* + H₂ → pyrrole + H*. Its cell is the wider one. The layer is crowded, in that its weakest molecule gains 0.3 eV less than a lone one in r²SCAN+rVV10. Any one molecule's loss can relieve that, so a fast loss may only thin the layer.", "r²SCAN+rVV10": 0.79, "rev-vdW-DF2": 0.88, "optB88-vdW": 0.96}]}, {"quantity": "the fastest reaction's effective free-energy barrier G at 250 °C and 10 Pa, in eV, such that its rate for a site is (kT/h) exp(−G/kT)", "methods_and_checks": ["Each member is the first loss from one small, full layer, of a molecule from its better-held half (or of the nearest pairs, for a disulfide). A molecule's going back as it came is left out of the losses by heat. Which sorts were searched depends on what lies near those molecules, such as a proton of the face's, so a difference between members may be their packings' doing. A lower path, or another reaction altogether, may exist. Plane-wave PAW DFT on slabs in the DFT code. Learned potentials proposed the structures, r²SCAN+rVV10 converged them, and any other method is a single point on those. Energies have no zero-point terms. The fastest of the searched reactions is taken for each member, by transition-state theory at 250 °C and 10 Pa, so its sort can change along the series. No rate can exceed the gas's collisions with a site. A star marks what is bound to the surface, and an amorphous face is one small patch, whose sites may not be typical. A product can fall back until its by-product leaves, or until a further step uses it up, which is assumed to take a second. An H atom that splits off an arriving molecule on a metal is assumed not to return. This method's transition states missed our check against measurements: r²SCAN+rVV10 put 18 of 19, mostly of small molecules on silicon and metals, lower against the gas than experiments do, and was off by 0.38 eV on average (76% of their mean size, or 3.7 decades in a rate at 250 °C), and rev-vdW-DF2 by 0.30 eV (59%). A second check judged r²SCAN+rVV10's mean errors by pass marks that we fixed beforehand. Its measurements are mostly of small molecules, and its desorptions mostly of weakly bound ones, near 200 K. The 55 free-energy barriers to desorption from metals were 22% off, mostly too high, which passes, but is no better than guessing one value for all (rev-vdW-DF2 was 30% off, mostly too low, and misses). Without Au and Ag r²SCAN+rVV10's error is 32%, which would miss. The 31 on bare oxides and graphite were 18% off, which passes (rev-vdW-DF2 was 29% off, and misses). The 20 prefactors of desorption were 1.5 decades off, mostly too high, which only just passes, but is no better than guessing one value for all. The 16 free-energy barriers to a first reaction on metals were 26% off, mostly too low, which misses (rev-vdW-DF2 was 26% off, mostly too low, and misses). The 14 free-energy barriers to a layer's decomposition on metals were 51% off, mostly too high, which misses, and is no better than guessing one value for all (rev-vdW-DF2 was 50% off, and misses). The worst was four times too high, in a perfect layer that left its fragments no free site, and 3 more layers gave no value. The 10 chances that a precursor reacts at a collision were 4.2 decades off, too high in 8, which misses, and is no better than guessing one value for all (rev-vdW-DF2 was 4.0 decades off, too high in 8, and misses). About half of those references are our estimates from the dose that saturates a face, whereas the calculation is for its best site. The 12 chances that H₂ or CH₄ reacts at a collision with a metal were 1.6 decades off, too high in 12, which passes (rev-vdW-DF2 was 1.0 decades off, too high in 10, and passes). The 43 full layers' densities were 27% off, which misses. On metals the outcome was right for 42 of 43 molecules that react on heating, and 18 of 27 that leave whole, which misses. Another 5 of its slowest cases hadn't ended. No rate was checked for a precursor of Mo, Ru or Hf, on a native oxide, or for any precursor on a layer. These are calculated steps on ideal slabs, and no forecast of whether or where a film grows, even where the methods agree. A rule that we built on such steps called 22 of 50 published cases of selective deposition rightly (44%), where always saying “no selectivity” gets 25."], "members": [{"member": "H₂ [hydrogen]", "note": "C₄H₄N* + H₂ → pyrrole + H*. In r²SCAN+rVV10 that rate is 10^-4.4 s⁻¹. Its cell is the wider one. The layer is crowded, in that its weakest molecule gains 0.3 eV less than a lone one in r²SCAN+rVV10. Any one molecule's loss can relieve that, so a fast loss may only thin the layer.", "r²SCAN+rVV10": 1.81, "rev-vdW-DF2": 1.89, "optB88-vdW": 1.95}]}]}